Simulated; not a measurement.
{"formula": "KPrP4O12", "space_group": "C2/c", "property": "band gap", "method": {"name": "HSE06, without phonons or spin–orbit coupling", "program": "our DFT code"}, "notes": ["Real 4f levels can lie within the gap, and absorb light below it.", "The remaining notes are on the crystal's structure and ground state.", "Pr is calculated as trivalent, with its 4f electrons held in the core, so their moment and levels are left out. Its PAW file is pslibrary's, regenerated with an added f projector that was set by agreement with VASP.", "Pr's filled 4f level can really lie above the anions' bands, and narrow the gap greatly. Pr₂O₃'s measured optical gap is 3.9 eV (quoted by Boust et al., arXiv:2110.00400), while in our test HSE06 gave 5.3 with Pr's 4f shell frozen."], "structure": {"cell": {"a": 7.928, "b": 12.493, "c": 10.704, "beta": 110.31}, "sites": [["K", "4e", 0, 0.1838, 0.25], ["Pr", "4e", 0, 0.8797, 0.25], ["P", "8f", 0.0412, 0.3293, 0.0016], ["P", "8f", 0.2156, 0.4779, 0.4414], ["O", "8f", 0.0619, 0.2458, 0.5941], ["O", "8f", 0.0705, 0.427, 0.9163], ["O", "8f", 0.0897, 0.375, 0.4248], ["O", "8f", 0.1562, 0.016, 0.4188], ["O", "8f", 0.208, 0.2976, 0.1123], ["O", "8f", 0.2182, 0.0231, 0.6719]], "relaxed_in": "r²SCAN", "starting_structure": "a calculated one from the Materials Project"}, "values": {"band_gap_eV": 7.41, "gap_type": "direct", "valence_top_at": "Γ", "conduction_bottom_at": "Γ", "least_direct_gap_eV": 7.41}, "ground_state": {"method": "r²SCAN", "program": "our DFT code", "energy_above_hull_meV_per_atom": 0, "band_gap_eV": 6.26, "magnetic_order_without_4f_moments": "none"}, "notes_on_the_results": {"on_the_method": {"known_error": "In our tests on 19 crystals other than halides to which it gave over 6 eV, HSE06 missed the measured gap, mostly an edge of absorption, by 0.65 eV on average, and was usually too narrow."}}, "run_times": {"this_property": ["Our DFT code, HSE06 single point with band energies (36 atoms, 12 k-points, bands at 4 k-points): 4.3 min on 16 vCPUs (AMD EPYC)."]}}